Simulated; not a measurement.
{"formula": "Rb4KAg3F12", "space_group": "I4/mmm", "property": "altermagnetism and spin splitting", "method": {"name": "r²SCAN", "program": "dft", "known_error": "Its classing of a given order agreed with a second analysis for all 137 antiferromagnets in our tests, so it is as sure as the calculated order and structure."}, "notes": ["These values belong to the calculated collinear order, which may well not be the real one, and another order would have others.", "The remaining notes are on the crystal's structure and ground state.", "r²SCAN can choose the wrong magnetic order, or give one to a crystal that really has none."], "caution": "The crystal's structure or ground state is in some doubt; see the notes after the results.", "values": {"is_altermagnet": false, "largest_spin_moment_within_a_sphere_μB": 0.83}, "structure": {"cell": {"a": 8.951, "c": 8.788}, "sites": [["Rb", "8f", 0.25, 0.25, 0.25], ["K", "2a", 0, 0, 0], ["Ag", "2b", 0, 0, 0.5], ["Ag", "4c", 0, 0.5, 0], ["F", "4d", 0, 0.5, 0.25], ["F", "4e", 0, 0, 0.2691], ["F", "8i", 0.2738, 0, 0], ["F", "8j", 0.2616, 0.5, 0]], "relaxed_in": "r²SCAN", "starting_structure": "a calculated one from the Alexandria database"}, "ground_state": {"method": "r²SCAN", "program": "dft", "energy_above_hull_meV_per_atom": 9, "magnetic_order": "antiferromagnetic", "kind_of_order_is_decided_in_this_method": false}, "notes_on_the_results": {"notes": ["In the calculated order, spins are opposed in all of the Ag2–Ag2 pairs at 4.39 Å and in none of the Ag1–Ag2 pairs at 4.48 Å. An element's sites are numbered as they come in the structure. The real crystal's pattern can be another.", "It isn't an altermagnet, since a translation takes one spin's atoms to the other's, which makes the two spins' bands the same at every k-point. None of the orders that were searched is one.", "The remaining notes are on the crystal's structure and ground state.", "The crystal's relaxation began in space group Im-3m with 20 atoms in the primitive cell, and didn't keep that symmetry.", "The magnetic order is undecided, since the states that were compared may fill their orbitals differently.", "Against the structure on which the magnetic orders were first compared, the lowest one's relaxation strains the crystal by up to 1.0% and shifts atoms by up to 0.10 Å.", "Without a U, the gap in r²SCAN of a compound with moments on an open d shell can be several times too narrow."]}}